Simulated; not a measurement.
{"formula": "CaTi2F10", "space_group": "C2", "property": "electric field gradients and quadrupole couplings", "method": {"name": "r²SCAN", "program": "dft", "known_error": "In our tests on 74 crystals, 83 quadrupole couplings of various elements lay typically 10% from the measured ones, and within 25% four times in five, though small ones can be far off."}, "notes": ["The gradients are for atoms at rest. Vzz is the tensor's principal value of largest size. A coupling is the size of eQVzz/h, for the isotope's tabulated quadrupole moment Q (Stone, IAEA, INDC(NDS)-0833, 2021). A site's number counts its element's sites in the structure's order.", "The remaining notes are on the crystal's structure and ground state.", "The gap of a halide in r²SCAN is typically 25 to 35% too narrow, by our tests."], "caution": "Some of these results are doubtful; see the notes after them.", "values": {"sites": {"Ca": {"Vzz_1e21_V_per_m2": -1.53, "asymmetry": 0.88, "isotope": "43Ca", "quadrupole_coupling_size_MHz": 1.51, "highest_NQR_line_MHz": 0.296}, "Ti": {"Vzz_1e21_V_per_m2": 8.68, "asymmetry": 0.4, "Vzz_axis": "towards a neighbouring F", "isotope": "49Ti", "quadrupole_coupling_size_MHz": 51.8, "highest_NQR_line_MHz": 10.9}, "F1": {"Vzz_1e21_V_per_m2": 9.66, "asymmetry": 0.04}, "F2": {"Vzz_1e21_V_per_m2": 10.4, "asymmetry": 0.41}, "F3": {"Vzz_1e21_V_per_m2": 6.03, "asymmetry": 0.53}, "F4": {"Vzz_1e21_V_per_m2": 4.97, "asymmetry": 0.75}, "F5": {"Vzz_1e21_V_per_m2": -2.87, "asymmetry": 0.94}, "F6": {"Vzz_1e21_V_per_m2": 5.48, "asymmetry": 0.37}}}, "structure": {"cell": {"a": 9.067, "b": 6.547, "c": 7.738, "beta": 117.09}, "sites": [["Ca", "2a", 0, 0, 0], ["Ti", "4c", 0.0096, 0.4609, 0.258], ["F", "2a", 0, 0.3993, 0], ["F", "2b", 0, 0.5029, 0.5], ["F", "4c", 0.0189, 0.7309, 0.1954], ["F", "4c", 0.0181, 0.181, 0.7515], ["F", "4c", 0.2275, 0.44, 0.3844], ["F", "4c", 0.2238, 0.4902, 0.862]], "relaxed_in": "r²SCAN", "starting_structure": "a calculated one from the Materials Project"}, "ground_state": {"method": "r²SCAN", "program": "dft", "energy_above_hull_meV_per_atom": 38, "magnetic_order": "none"}, "notes_on_the_results": {"notes": ["Where the asymmetry is near 1, Vzz's sign and axis say little.", "The remaining notes are on the crystal's structure and ground state.", "The crystal lies 38 meV per atom above another structure of this formula, one from our own calculations in space group Pban."]}, "run_times": {"this_property": ["r²SCAN single point with electric field gradients (13 atoms, 192 k-points): 25 s on 4 vCPUs (AMD EPYC)."]}}